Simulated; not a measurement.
{"formula": "FeS2", "space_group": "Pa-3", "property": "the electronic permittivity and Born charges in a chosen functional, on the same structure", "method": {"name": "the electrons' response, starting from the crystal as relaxed in r²SCAN", "program": "our DFT code", "settings": {"functional": "pbesol"}, "run_in": "PBEsol", "as_run": ["Our DFT code calculated the response to a field by perturbation theory in PBEsol, on the structure from r²SCAN."], "by_quantity": ["birefringence: PBEsol, on the structure from r²SCAN, of the electrons alone, at long wavelengths; in size", "electronic permittivity: PBEsol, on the structure from r²SCAN", "refractive index: PBEsol, on the structure from r²SCAN, of the electrons alone, at long wavelengths"], "in_general": "Perturbation theory in the chosen functional, with no U, gives the electrons' response to a uniform field, with local fields and exchange and correlation. The structure and magnetic order stay the ground state's, so a difference between functionals is the electrons' alone. Against about 20 crystals' measurements, the mean permittivity in PBEsol was typically 10% high, in r²SCAN 4% high and in HSE06 2% off, more at narrow gaps. Our DFT code, or in a repeat VASP, gives the permittivity and the Born charges, and our own scripts impose the crystal's symmetry and the charges' sum rule, and take square roots for the indices."}, "notes": ["Our DFT code calculated the response to a field by perturbation theory in PBEsol, on the structure from r²SCAN."], "structure": {"cell": {"a": 5.403}, "sites": [["Fe", "4a", 0, 0, 0], ["S", "8c", 0.385, 0.385, 0.385]], "relaxed_in": "r²SCAN", "starting_structure": "a measured one from the Crystallography Open Database"}, "values": {"electronic_permittivity_in_PBEsol": 20.99, "refractive_index_in_PBEsol": 4.581, "birefringence_in_PBEsol": 0}, "notes_on_the_results": {"notes": ["Electronic permittivity ε∞, with the ions held: 20.99. Well below the gap and above the vibrations, the mean gives a refractive index of 4.581.", "Born charges in e, as means over directions: Fe −4.83, S +2.41."]}, "run_times": {"this_calculation": ["Our DFT code, PBEsol single point (12 atoms, 128 k-points): 4 s on 4 vCPUs (Intel Xeon).", "Our DFT code, PBEsol DFPT permittivity and Born charges with their ground state (12 atoms, 128 k-points, 128-point k-mesh for the field's response in a reduced basis, 768-point k-mesh for the sum of the electric susceptibility): 3.2 min on 4 vCPUs (Intel Xeon).", "Together these used 13 vCPU-minutes."]}}